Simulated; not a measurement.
{"series": "A molecule breaks one of a surface atom's bonds (the etchant: HCl; the proton's relay: none; the surface: β-Si₃N₄(0001) with 6.0 F and 6.0 NH per nm²; the site: 1; the atom's end groups: F; the atom's bonds to the solid: 3; the kind of bond: one to the solid)", "what_changes": "the bond", "about": "These values are gathered from the members' own records, and the series may have further members that aren't given here. A pair of members is compared in the methods that have both. The methods disagree on it if two put it in opposite orders, each by more than any stated margin, and it's otherwise too close to tell if one is within that margin. Signs are counted likewise. A percentage is null where the mean size is within the margin. Agreement between methods doesn't show that they're right.", "quantities": [{"quantity": "the adsorption energy, in eV", "methods_and_checks": ["Plane-wave PAW DFT on slabs in VASP 6.6.1, with no zero-point terms. A learned potential proposed the structures, r²SCAN+rVV10 converged them, and any other method is a single point on those. Where 17 saddles from the same search were set against experiments, mostly for small molecules on silicon and metals, r²SCAN+rVV10's energy from the gas was off by 0.38 eV on average (70% of their mean size), and too low in 16. Against seven measured activation energies of eliminations from silanes, halodisilanes and germanes in the gas, r²SCAN+rVV10 with zero-point terms was off by 0.18 eV on average (8%), and missed our mark on the changes between like reactions (0.28 eV off, or about 100% of their mean size). On those molecules ωB97M-V (7%) and CCSD(T) (5%) met our marks. The highest step of one atom's removal didn't predict the measured activation energies of eight whole etches of Si and SiO₂, and missed our mark. Three of those, all by halogens or their atoms, had a stage for which no path to a stable product was found, and the other five were off by 0.8 eV on average (about 80%). These checks, and any counts of repeated searches, are from calculations in our DFT code, another code. The quickest 26 of 28 steps that were searched afresh in both codes had the same sort of outcome, though in one a search found only a part of the path. Their r²SCAN+rVV10 barriers and other energies differed by a mean 0.018 eV (under 2%), and by at most 0.05 eV but for two reaction energies (0.13 and 0.28 eV), whose searches probably found different products. The other 2 weren't compared. RPBE has no dispersion term, so can put a state that dispersion binds, as it does a large adsorbed molecule, far too high. The methods' agreement is therefore also counted without it. A value “on a cluster” is a hybrid's on the slab, corrected to the named method on a cluster that is cut from it, and so isn't independent of that hybrid's."], "members": [{"member": "to *N (a back bond)", "note": "Its own record lists a doubt. Its path starts with one bond already parted, for which no saddle was located.", "r²SCAN+rVV10": -0.27, "CCSD(T) on a cluster": -0.25, "HSE06-D3(BJ)": -0.28, "rev-vdW-DF2": -0.23, "RPBE": 0.09, "ωB97M-V on a cluster": -0.25}, {"member": "to *NH (a back bond)", "note": "Its own record lists a doubt. The bond may stay as a dative one, so this is an addition across it.", "r²SCAN+rVV10": -0.27, "CCSD(T) on a cluster": -0.26, "HSE06-D3(BJ)": -0.28, "rev-vdW-DF2": -0.23, "RPBE": 0.07, "ωB97M-V on a cluster": -0.26}], "agreement": {"margin": 0.03, "all methods but CCSD(T) on a cluster and RPBE and ωB97M-V on a cluster": {"on_each_member's_sign": {"agree": 2, "disagree": 0}, "on_each_pair's_order": {"agree": 0, "disagree": 0, "too_close_to_tell": 1}}, "all methods": {"on_each_member's_sign": {"agree": 0, "disagree": 2}, "on_each_pair's_order": {"agree": 0, "disagree": 0, "too_close_to_tell": 1}}, "HSE06-D3(BJ) against r²SCAN+rVV10": {"on_each_member's_sign": {"agree": 2, "disagree": 0}, "on_each_pair's_order": {"agree": 0, "disagree": 0, "too_close_to_tell": 1}, "mean_difference": -0.01, "mean_absolute_difference_as_percent_of_the_mean_size": 3.7, "mean_absolute_difference_in_changes_between_members_as_percent_of_their_mean_size": null}, "rev-vdW-DF2 against r²SCAN+rVV10": {"on_each_member's_sign": {"agree": 2, "disagree": 0}, "on_each_pair's_order": {"agree": 0, "disagree": 0, "too_close_to_tell": 1}, "mean_difference": 0.04, "mean_absolute_difference_as_percent_of_the_mean_size": 14.8, "mean_absolute_difference_in_changes_between_members_as_percent_of_their_mean_size": null}, "CCSD(T) on a cluster against r²SCAN+rVV10": {"on_each_member's_sign": {"agree": 2, "disagree": 0}, "on_each_pair's_order": {"agree": 0, "disagree": 0, "too_close_to_tell": 1}, "mean_difference": 0.015, "mean_absolute_difference_as_percent_of_the_mean_size": 5.6, "mean_absolute_difference_in_changes_between_members_as_percent_of_their_mean_size": null}, "RPBE against r²SCAN+rVV10": {"on_each_member's_sign": {"agree": 0, "disagree": 2}, "on_each_pair's_order": {"agree": 0, "disagree": 0, "too_close_to_tell": 1}, "mean_difference": 0.35, "mean_absolute_difference_as_percent_of_the_mean_size": 129.6, "mean_absolute_difference_in_changes_between_members_as_percent_of_their_mean_size": null}, "ωB97M-V on a cluster against r²SCAN+rVV10": {"on_each_member's_sign": {"agree": 2, "disagree": 0}, "on_each_pair's_order": {"agree": 0, "disagree": 0, "too_close_to_tell": 1}, "mean_difference": 0.015, "mean_absolute_difference_as_percent_of_the_mean_size": 5.6, "mean_absolute_difference_in_changes_between_members_as_percent_of_their_mean_size": null}}}, {"quantity": "the reaction energy, in eV", "methods_and_checks": ["Plane-wave PAW DFT on slabs in VASP 6.6.1, with no zero-point terms. A learned potential proposed the structures, r²SCAN+rVV10 converged them, and any other method is a single point on those. Where 17 saddles from the same search were set against experiments, mostly for small molecules on silicon and metals, r²SCAN+rVV10's energy from the gas was off by 0.38 eV on average (70% of their mean size), and too low in 16. Against seven measured activation energies of eliminations from silanes, halodisilanes and germanes in the gas, r²SCAN+rVV10 with zero-point terms was off by 0.18 eV on average (8%), and missed our mark on the changes between like reactions (0.28 eV off, or about 100% of their mean size). On those molecules ωB97M-V (7%) and CCSD(T) (5%) met our marks. The highest step of one atom's removal didn't predict the measured activation energies of eight whole etches of Si and SiO₂, and missed our mark. Three of those, all by halogens or their atoms, had a stage for which no path to a stable product was found, and the other five were off by 0.8 eV on average (about 80%). These checks, and any counts of repeated searches, are from calculations in our DFT code, another code. The quickest 26 of 28 steps that were searched afresh in both codes had the same sort of outcome, though in one a search found only a part of the path. Their r²SCAN+rVV10 barriers and other energies differed by a mean 0.018 eV (under 2%), and by at most 0.05 eV but for two reaction energies (0.13 and 0.28 eV), whose searches probably found different products. The other 2 weren't compared. RPBE has no dispersion term, so can put a state that dispersion binds, as it does a large adsorbed molecule, far too high. The methods' agreement is therefore also counted without it. A value “on a cluster” is a hybrid's on the slab, corrected to the named method on a cluster that is cut from it, and so isn't independent of that hybrid's."], "members": [{"member": "to *N (a back bond)", "note": "Its own record lists a doubt. It's to the lowest product found, which is at another bond or site than the path. The path's own is +1.35 eV in r²SCAN+rVV10. ", "r²SCAN+rVV10": 0.26, "HSE06-D3(BJ)": 0.34, "rev-vdW-DF2": 0.33, "RPBE": 0.68}, {"member": "to *NH (a back bond)", "note": "Its own record lists a doubt. The bond may stay as a dative one, so this is an addition across it.", "r²SCAN+rVV10": 0.75, "CCSD(T) on a cluster": 0.95, "HSE06-D3(BJ)": 0.8, "rev-vdW-DF2": 0.76, "RPBE": 1.4, "ωB97M-V on a cluster": 0.86}], "agreement": {"margin": 0.03, "all methods but RPBE and CCSD(T) on a cluster and ωB97M-V on a cluster": {"on_each_member's_sign": {"agree": 2, "disagree": 0}, "on_each_pair's_order": {"agree": 1, "disagree": 0}}, "all methods": {"on_each_member's_sign": {"agree": 2, "disagree": 0}, "on_each_pair's_order": {"agree": 1, "disagree": 0}}, "HSE06-D3(BJ) against r²SCAN+rVV10": {"on_each_member's_sign": {"agree": 2, "disagree": 0}, "on_each_pair's_order": {"agree": 1, "disagree": 0}, "mean_difference": 0.065, "mean_absolute_difference_as_percent_of_the_mean_size": 12.9, "mean_absolute_difference_in_changes_between_members_as_percent_of_their_mean_size": 6.1}, "rev-vdW-DF2 against r²SCAN+rVV10": {"on_each_member's_sign": {"agree": 2, "disagree": 0}, "on_each_pair's_order": {"agree": 1, "disagree": 0}, "mean_difference": 0.04, "mean_absolute_difference_as_percent_of_the_mean_size": 7.9, "mean_absolute_difference_in_changes_between_members_as_percent_of_their_mean_size": 12.2}, "RPBE against r²SCAN+rVV10": {"on_each_member's_sign": {"agree": 2, "disagree": 0}, "on_each_pair's_order": {"agree": 1, "disagree": 0}, "mean_difference": 0.535, "mean_absolute_difference_as_percent_of_the_mean_size": 105.9, "mean_absolute_difference_in_changes_between_members_as_percent_of_their_mean_size": 46.9}}}]}